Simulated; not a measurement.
{"formula": "Ti6Fe5Cu", "space_group": "Immm", "property": "Bader charges", "method": {"name": "r²SCAN, with Bader's analysis of the density", "program": "our DFT code", "known_error": "In our tests on over 100 crystals, our DFT code's and VASP's mean charges of an element differed by 0.01 e in the median, and by about 0.3 e at most, in perchlorates, where our DFT code's match a calculation with all the electrons."}, "notes": ["A Bader charge is not an oxidation state: in a salt it's usually smaller, and in an alloy it also counts how the atoms share the space.", "Our own script averages the atoms' charges, and gives any maximum of the density on a bond between two like atoms of a non-metal or metalloid to those atoms.", "Electrons between the atoms, as in an electride, count as an atom's unless the density has a maximum there.", "The remaining notes are on the crystal's structure and ground state.", "r²SCAN puts the magnetic metals Cr, Fe and Co too low in energy beside many of their compounds, so one that has been made can seem unstable, most of all where that element is among its competing phases.", "r²SCAN can give a metal moments that are too large, or that the real one lacks, and can choose the wrong order."], "values": {"mean_charges_e": {"Ti": 1.22, "Fe": -1.24, "Cu": -1.14}, "mean_basin_volumes_Å3": {"Ti": 10.2, "Fe": 16.9, "Cu": 16.5}}, "structure": {"cell": {"a": 4.244, "b": 5.999, "c": 12.742}, "sites": [["Ti", "4g", 0, 0.242, 0], ["Ti", "8l", 0, 0.2532, 0.3307], ["Fe", "2b", 0, 0.5, 0.5], ["Fe", "4i", 0, 0, 0.1663], ["Fe", "4j", 0.5, 0, 0.3353], ["Cu", "2c", 0.5, 0.5, 0]], "relaxed_in": "r²SCAN", "starting_structure": "a calculated one from the Alexandria database"}, "ground_state": {"method": "r²SCAN", "program": "our DFT code", "energy_above_hull_meV_per_atom": 30, "magnetic_order": "ferrimagnetic"}, "run_times": {"this_property": ["Our DFT code, r²SCAN single point with Bader charges (12 atoms, 540 k-points, spin-polarised): 56 s on 16 vCPUs (AMD EPYC)."]}}